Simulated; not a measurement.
{"material": "amorphous Sn₅₈Ge₂₈In₁₄ oxide", "nominal_atomic_percent": {"Ge": 9.56, "In": 4.78, "O": 65.87, "Sn": 19.8}, "how_its_cells_were_made": "The learned potential PET-MAD-S 1.6 cooled 6 melts of about 101 atoms (starting temperature 3200 to 4000 K) at 71 to 89 K/ps, with its pressure corrected to DFT's, to 45% of their starting temperature, and then to 300 K in a few ps. VASP, in r²SCAN+rVV10 without spin, then relaxed each glass's atoms and volume at 0 K. Springs kept the hot anions from pairing. So fast a quench leaves more disorder than a real glass has, and the composition may really crystallise or unmix.", "cell": "Number 3 of 6. One cell's values scatter about the glass's.", "atoms_in_the_cell": {"Ge": 10, "In": 4, "O": 66, "Sn": 20}, "structure": {"method": "A learned potential's quench, last relaxed in r²SCAN+rVV10 by our DFT code.", "cubic_cell_side_angstrom": 10.829, "positions_angstrom": {"Ge": [[4.21, 4.66, 2.52], [9.67, 9.49, 8.44], [0.23, 7.95, 10.71], [6.03, 9.08, 3.82], [7.93, 10.5, 6.09], [2.12, 2.77, 4.68], [7.62, 6.86, 6.8], [3.18, 9.89, 0.61], [8.52, 8.65, 2.08], [10.0, 7.71, 4.85]], "In": [[8.81, 5.06, 0.8], [4.7, 6.62, 5.89], [0.69, 1.04, 7.2], [1.97, 2.31, 1.43]], "O": [[0.9, 1.72, 10.6], [3.57, 8.22, 7.64], [9.87, 2.09, 7.96], [3.33, 0.67, 1.47], [6.47, 2.41, 3.59], [1.86, 7.16, 10.48], [4.95, 7.71, 4.06], [9.36, 2.21, 3.45], [2.72, 3.87, 5.98], [7.22, 9.23, 5.09], [7.12, 1.18, 6.24], [5.21, 10.63, 4.12], [1.37, 7.0, 7.39], [10.06, 8.03, 9.26], [7.08, 5.33, 10.25], [8.82, 10.45, 2.83], [9.96, 9.04, 0.97], [2.36, 4.77, 8.92], [1.06, 1.33, 5.08], [6.73, 8.88, 2.24], [0.5, 8.82, 4.94], [0.59, 3.78, 4.93], [3.71, 8.83, 1.89], [4.61, 7.15, 9.86], [5.32, 10.46, 7.39], [6.74, 5.93, 5.52], [10.48, 6.33, 0.38], [8.31, 5.78, 7.93], [8.13, 9.81, 7.71], [7.53, 3.12, 0.8], [7.0, 0.82, 9.62], [1.76, 4.14, 0.42], [8.08, 4.8, 3.03], [0.13, 4.52, 7.59], [2.46, 3.49, 3.08], [6.77, 8.65, 9.97], [0.75, 0.63, 2.35], [7.46, 3.09, 8.42], [3.57, 1.63, 4.41], [0.32, 9.81, 7.55], [10.57, 4.51, 2.14], [4.64, 2.11, 6.84], [9.03, 7.7, 3.45], [4.9, 4.7, 4.13], [9.81, 0.0, 9.58], [10.51, 6.02, 4.93], [2.66, 6.61, 5.11], [1.95, 2.38, 8.24], [8.06, 7.12, 1.14], [5.4, 5.42, 1.32], [4.87, 2.97, 9.36], [3.05, 9.31, 4.95], [9.58, 0.06, 5.64], [6.23, 0.68, 1.59], [9.67, 3.77, 9.94], [1.09, 7.5, 2.53], [9.21, 1.34, 0.76], [6.14, 7.7, 7.24], [2.51, 10.77, 6.99], [1.42, 9.63, 0.12], [4.27, 5.45, 7.53], [9.03, 7.82, 6.32], [4.04, 10.02, 9.97], [4.49, 3.12, 1.58], [3.07, 5.96, 2.36], [8.53, 3.85, 5.55]], "Sn": [[5.24, 8.92, 8.74], [7.85, 1.57, 2.21], [4.82, 1.34, 2.76], [4.08, 0.21, 5.83], [5.86, 3.83, 0.02], [1.23, 5.76, 1.5], [6.15, 1.51, 8.0], [0.82, 3.54, 9.47], [2.85, 7.87, 3.44], [9.02, 3.99, 7.54], [10.37, 0.5, 3.92], [8.68, 1.86, 9.71], [3.6, 3.54, 7.83], [1.85, 8.84, 6.54], [6.3, 7.04, 0.17], [2.95, 6.65, 8.83], [9.79, 4.21, 3.92], [6.82, 4.22, 4.43], [10.76, 0.1, 0.56], [1.24, 5.4, 6.11]]}}, "density": {"method": "The volume that VASP's r²SCAN+rVV10 gave after the learned potential's quench.", "known_error": "It was 4% from the measured density (root mean square) in 45 oxide glasses and dense films.", "g_per_cm3": 6.04}, "thermal_conductivity": {"method": "Calculated by the harmonic theory of Allen and Feldman, in r²SCAN+rVV10 without spin, by our plane-wave PAW DFT code. That relaxed the cell's atoms again at its volume, to 0.003 eV/Å, and found its force constants by perturbation theory, at 500 eV and Γ. They were interpolated to 4×4×4 wavevectors, with the long-ranged forces of the Born charges. A mode's diffusivity sums its couplings to the others by the heat flux, and we gave that sum's delta function a Gaussian's standard deviation of 1.1 meV, which is four spacings of the lower half of the modes. The modes have Bose–Einstein statistics, and the structure is frozen at every temperature. Anharmonicity, the long free paths of sound waves, any electrons' heat and a film's interfaces are left out.", "known_error": "It usually reads low, and it failed its check on films. For about 55 bulk oxide glasses at room temperature, it gave a median 0.8 of the measured value, and 0.65 to 1.1 for eight in ten. About a quarter of those were measured as diffusivities, which we multiplied by our own heat capacities. For 19 oxide and nitride films the median was 0.8 too, but that range was 0.5 to 1.6, and it predicted the changes between one laboratory's films no better than assuming none. In–Zn and In–Ga–Zn oxides read 0.45 to 0.75, and no oxide of Hf or Zr could be checked. Other temperatures are nearly unchecked, and the cold values can be much lower still, as Si₃N₄'s was at 100 K.", "at_300_k_w_per_m_k": 0.751, "along_x_y_and_z_at_300_k_w_per_m_k": [0.801, 0.723, 0.73], "by_temperature_w_per_m_k": {"100 K": 0.412, "150 K": 0.55, "200 K": 0.642, "250 K": 0.706, "300 K": 0.751, "400 K": 0.807, "500 K": 0.839, "600 K": 0.857}}, "dielectric_response": {"method": "Perturbation theory in r²SCAN+rVV10 by our DFT code, on a shifted 2×2×2 mesh, with the ions' part from the harmonic modes at Γ. One soft mode can dominate that part in a cell.", "known_error": "These weren't themselves checked against measurements. In 356 oxide cells both constants were a median 2% above those of a method in VASP, whose static constant erred by about 25% against measured oxides. That one was 1.6 to 1.8 times too high for five of nine films with much La or Zr, and only 0.4 to 0.6 of the four highest measured constants, those of Nb₂O₅, SrTa₂O₆, LaLuO₃ and a bismuth borate.", "electronic_dielectric_constant": 4.0, "static_dielectric_constant": 12.8, "mean_born_charges_e": {"Ge": 3.69, "In": 3.41, "O": -2.0, "Sn": 4.06}}, "run_times": ["r²SCAN+rVV10 relaxation, perturbation theory with a field and Allen–Feldman sums in our DFT code (100 atoms): 949 s on 16 vCPUs (AMD EPYC)."]}